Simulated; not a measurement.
{"formula": "SrAuIn", "space_group": "Pnma", "property": "vacancy", "of": {"defect": "In vacancy", "charge": 0}, "method": {"name": "r²SCAN supercell, relaxed in a fixed cell", "program": "dft", "known_error": "In 25 pure metals the vacancy's energy was 0.3 eV from the measured one on average and up to 1.1 eV off; no alloy or metallic compound was checked, and of magnetic compounds only two oxides, whose O vacancies were 0.3 and 0.9 eV too high."}, "notes": ["It is in a supercell of 48 atoms that repeats every 11.5 Å.", "Its cell was run without spin, so no moment was looked for.", "In the compound the chemical potential of In is at most its element's, and wherever it is lower, the vacancy costs less by as much.", "The values leave out spin–orbit coupling."], "values": {"formation_energy_with_its_atom_put_in_its_element_eV": 1.45, "the_same_with_no_atom_moved_eV": 1.69, "element_as": "tetragonal In (space group I4/mmm)", "change_of_net_moment_muB": null}, "structure": {"cell": {"a": 7.728, "b": 4.798, "c": 8.504}, "sites": [["Sr", "4c", 0.0256, 0.25, 0.1831], ["Au", "4c", 0.2834, 0.25, 0.884], ["In", "4c", 0.1548, 0.25, 0.5663]], "relaxed_in": "r²SCAN", "starting_structure": "a calculated one from the Materials Project"}, "ground_state": {"method": "r²SCAN", "program": "dft", "energy_above_hull_meV_per_atom": 0, "magnetic_order": "none"}, "notes_on_the_results": {"notes": ["Relaxing moves the nearest atoms: 4 Au by 0.06 to 0.28 Å outwards; 1 Sr by 0.24 Å inwards.", "A learned potential (PET-OMat) gave DFT its first guess, and found no other low minimum by pushing the atoms around this vacancy."]}, "run_times": {"this_property": ["The learned potential PET-OMat, relaxations of a supercell with a vacancy (47 atoms, 1 defect position): 28 s on 16 vCPUs (AMD EPYC).", "r²SCAN relaxation in a fixed cell, 2 runs (16 k-points): 41 s (48 atoms, 4 steps) and 50 s (47 atoms, 5 steps) on 16 vCPUs (AMD EPYC).", "r²SCAN single point, 3 runs: from 17 s (12 atoms, 500 k-points) to 96 s (47 atoms, 5×5×5 k-mesh) on 16 vCPUs (AMD EPYC), summing to 2.3 min.", "r²SCAN single point (12 atoms, 64 k-points): 14 s on 4 vCPUs (AMD EPYC).", "Together these used 69 vCPU-minutes.", "Its runs, timed or not, include those on the perfect crystal, but not any shared ones behind its element's energy."]}}